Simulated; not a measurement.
{"formula": "C11H12Cl4CuN2", "space_group": "C2/c", "property": "effective masses", "method": {"name": "r²SCAN+rVV10 without spin–orbit coupling or phonons, as the bare bands' conductivity masses, averaged over each edge's carriers at 300 K", "program": "The DFT code and BoltzTraP2 26.3.1"}, "notes": ["A carrier's mass is the harmonic mean over directions.", "The distance to the next band is the least at one k-point, among the states within 0.1 eV of the edge.", "A density-of-states mass is that of one band with both spins which would hold as many carriers.", "The moments are held in their order, which a real crystal may have lost at 300 K. Another order, even of nearly the same energy, can halve or double a heavy mass.", "Values are capped at 50 mₑ. A heavier mass is only rough, and the interpolation's noise can make it far too light.", "Coordinates of k are in the reciprocal axes of the conventional cell.", "The remaining notes are on the crystal's structure and ground state.", "r²SCAN binds monovalent Cu in halides too weakly against divalent Cu and the metal, by 0.3 to 0.5 eV for each Cu atom in our tests against measurement. So it makes the real CuCl, CuBr and CuI unstable, and halides with less Cu too stable.", "Without a U, the gap in r²SCAN+rVV10 of a compound with moments on an open d shell can be several times too narrow.", "r²SCAN+rVV10 can choose the wrong magnetic order, or give one to a crystal that really has none."], "caution": "Some of these results are doubtful; see the notes after them.", "structure": {"cell": {"a": 9.6, "b": 9.782, "c": 14.878, "beta": 101.48}, "sites": [["N", "8f", 0.0357, 0.0125, 0.3326], ["H", "8f", 0.0913, 0.1358, 0.7452], ["H", "8f", 0.1186, 0.2306, 0.0458], ["H", "8f", 0.1198, 0.211, 0.5572], ["H", "8f", 0.1686, 0.0931, 0.1895], ["H", "8f", 0.1969, 0.4405, 0.489], ["H", "8f", 0.2406, 0.064, 0.8597], ["Cu", "4e", 0, 0.4953, 0.25], ["C", "4e", 0, 0.9276, 0.25], ["C", "8f", 0.036, 0.1675, 0.0641], ["C", "8f", 0.0656, 0.093, 0.1442], ["C", "8f", 0.0968, 0.1562, 0.4926], ["C", "8f", 0.1673, 0.0023, 0.3856], ["C", "8f", 0.1996, 0.0726, 0.4671], ["Cl", "8f", 0.0702, 0.3571, 0.8662], ["Cl", "8f", 0.1737, 0.3405, 0.2925]], "relaxed_in": "r²SCAN+rVV10", "starting_structure": "a measured one from the Crystallography Open Database"}, "values": {"electron_mass_mₑ": "over 50", "electron_masses_by_direction_mₑ": {"at 4° from a": 33, "along b": "over 50", "at 4° from the normal to the ab plane": "over 50"}, "electron_density_of_states_mass_mₑ": 15, "effective_density_of_conduction_states_at_300_K_per_cm3": 1.4e+21, "conduction_bottom_at": "zone-boundary point k = (0.5, 0.5, −0.5)", "distance_to_the_next_conduction_band_of_its_spin_eV": 0.0, "distance_to_the_conduction_bottom_of_the_other_spin_eV": 1.19, "hole_mass_mₑ": 14, "hole_masses_by_direction_mₑ": {"along a": 7.8, "along b": 12, "normal to the ab plane": "over 50"}, "hole_density_of_states_mass_mₑ": 6.9, "effective_density_of_valence_states_at_300_K_per_cm3": 4.5e+20, "valence_top_at": "Γ", "distance_to_the_next_valence_band_of_its_spin_eV": 0.0, "distance_to_the_valence_top_of_the_other_spin_eV": 0.08}, "ground_state": {"method": "r²SCAN+rVV10", "program": "dft", "energy_above_hull_meV_per_atom": 210, "magnetic_order": "ferromagnetic", "kind_of_order_is_decided_in_this_method": false}, "notes_on_the_results": {"notes": ["Electrons, whose edge lies at the zone-boundary point k = (0.5, 0.5, −0.5): 32.6 mₑ at 4° from a, 92 along b and 240 at 4° from the normal to the ab plane, with a harmonic mean of 66. Their density-of-states mass, that of one band with both spins which would hold as many carriers as all their valleys do, is 14.6 mₑ. At the edge's own wavevector, the next band of its spin lies 0.02 eV higher. Among the states within 0.1 eV of the edge, that vertical distance falls to zero. The other spin's edge lies about 1.19 eV higher.", "Holes, whose edge lies at Γ: 7.75 mₑ along a, 12.0 along b and 350 normal to the ab plane, with a harmonic mean of 13.9. Their density-of-states mass, that of one band with both spins which would hold as many carriers as all their valleys do, is 6.88 mₑ. Two bands of one spin meet at the edge, to within 5 meV. The other spin's edge lies about 0.08 eV lower.", "The gap of these bands, 1.27 eV, is well under HSE06's, 2.93, but HSE06 can overstate the gaps of such compounds, so either may be the nearer.", "The remaining notes are on the crystal's structure and ground state.", "Its volume ends 5% smaller than in the measured structure from which it began. The calculation leaves out thermal and zero-point expansion.", "The magnetic order is undecided, since the lowest states are too close to rank with confidence."], "on_the_method": {"known_error": "We have no test on magnets or on crystals of molecules or on bands as narrow as its electrons' and holes', whose masses depend strongly on the functional, and whose real carriers often hop as small polarons."}}, "run_times": {"this_property": ["r²SCAN+rVV10 single point with band energies, 5 runs (60 atoms, 72 k-points, spin-polarised): from 39 s (bands at 71 k-points) to 4.2 min (bands at 320 k-points) on 16 vCPUs, summing to 8.8 min.", "BoltzTraP2, band interpolation and Boltzmann transport (60 atoms, 14 bands, 61 irreducible k-points): 4 s on 4 vCPUs (AMD EPYC).", "Together these used 2.4 vCPU-hours."]}}